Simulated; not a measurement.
{"formula": "La2RhAu3Al4", "space_group": "P-4m2", "property": "Bader charges", "method": {"name": "r²SCAN, with Bader's analysis of the density", "program": "our DFT code", "known_error": "In our tests on over 100 crystals, our DFT code's and VASP's mean charges of an element differed by 0.01 e in the median, and by about 0.3 e at most, in perchlorates, where our DFT code's match a calculation with all the electrons."}, "notes": ["Sites are numbered by element in the order of the structure's list, and are given only where an element's atoms differ by 0.05 e or more.", "A Bader charge is not an oxidation state: in a salt it's usually smaller, and in an alloy it also counts how the atoms share the space.", "Our own script averages the atoms' charges, and gives any maximum of the density on a bond between two like atoms of a non-metal or metalloid to those atoms.", "Electrons between the atoms, as in an electride, count as an atom's unless the density has a maximum there.", "The values leave out spin–orbit coupling."], "structure": {"cell": {"a": 4.402, "c": 10.463}, "sites": [["La", "2g", 0, 0.5, 0.247], ["Rh", "1a", 0, 0, 0], ["Au", "1b", 0.5, 0.5, 0], ["Au", "2g", 0, 0.5, 0.6339], ["Al", "1c", 0.5, 0.5, 0.5], ["Al", "1d", 0, 0, 0.5], ["Al", "2g", 0, 0.5, 0.8801]], "relaxed_in": "r²SCAN", "starting_structure": "a calculated one from the Alexandria database"}, "values": {"mean_charges_e": {"La": 1.6, "Rh": -1.76, "Au": -2.62, "Al": 1.6}, "charges_of_unlike_sites_e": {"Au1": -2.01, "Au2": -2.92, "Al1": 1.56, "Al2": 1.55, "Al3": 1.65}, "mean_basin_volumes_Å3": {"La": 21.9, "Rh": 25.9, "Au": 32.5, "Al": 8.9}}, "ground_state": {"method": "r²SCAN", "program": "our DFT code", "energy_above_hull_meV_per_atom": 51, "magnetic_order": "none"}, "run_times": {"this_property": ["Our DFT code, r²SCAN single point with Bader charges (10 atoms, 432 k-points): 47 s on 4 vCPUs (AMD EPYC)."]}}